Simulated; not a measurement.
{"formula": "Au5Zn4Ga", "space_group": "P4/mmm", "property": "electric field gradients and quadrupole couplings", "method": {"name": "r²SCAN", "program": "dft", "known_error": "In our tests on 74 crystals, 83 quadrupole couplings of various elements lay typically 10% from the measured ones, and within 25% four times in five, though small ones can be far off."}, "notes": ["Spin–orbit coupling is left out, which can move the gradients at and beside Au. In our tests it moved some heavy elements' by next to nothing, and Bi's in Bi₂Se₃ by over half."], "caution": "Some of these results are doubtful; see the notes after them.", "structure": {"cell": {"a": 3.151, "c": 16.029}, "sites": [["Au", "1a", 0, 0, 0], ["Au", "2g", 0, 0, 0.196], ["Au", "2g", 0, 0, 0.3921], ["Zn", "2h", 0.5, 0.5, 0.0976], ["Zn", "2h", 0.5, 0.5, 0.2934], ["Ga", "1d", 0.5, 0.5, 0.5]], "relaxed_in": "r²SCAN", "starting_structure": "a calculated one from the Alexandria database"}, "values": {"sites": null}, "ground_state": {"method": "r²SCAN", "program": "dft", "energy_above_hull_meV_per_atom": 53, "magnetic_order": "none"}, "notes_on_the_results": {"notes": ["The gradients are for atoms at rest. Vzz is the tensor's principal value of largest size, in 10²¹ V/m², and η its asymmetry. C_Q is the size of eQVzz/h, for ¹⁹⁷Au, which has spin 3/2 and Q = +547 mb (Stone, IAEA, INDC(NDS)-0833, 2021). A site's number counts its element's sites in the structure's order. None is given as a value, since a gradient at Au didn't settle.", "The gradient at Au1 didn't settle, since its Vzz of about +0.06 changes by 0.13 on a coarser mesh of k-points.", "The gradient at Au2 didn't settle, since its Vzz of about +0.39 changes by 0.11 on a coarser mesh of k-points.", "At Au3, Vzz = +1.26 along c and η = 0, so ¹⁹⁷Au has C_Q = 16.7 MHz and its NQR line at 8.35 MHz.", "By Löwdin's projections, Au3's d orbitals hold 9.71 electrons, and dxy + dx²−y² − (dxz + dyz)/2 − dz² is 0.00, with z along the axis of Vzz. These counts move charge from anions to cations, so they compare only between sites with like neighbours, and to about 0.03 electron. A positive imbalance makes Vzz more positive, but uneven p orbitals, which aren't counted, often outweigh it.", "Vzz at other sites: Zn1 +0.02, Zn2 +0.70, Ga −1.29. Vzz at Zn1 is unsure, since it changes much with the k-points.", "At another element's site that isn't called unsure, a coarser mesh of k-points may change the gradient by up to a quarter, or by 0.04 × 10²¹ V/m² where it is small."]}, "run_times": {"this_property": ["r²SCAN single point with electric field gradients (10 atoms, 2,592 k-points, 800 eV cutoff): 46 s on 16 vCPUs (AMD EPYC).", "r²SCAN single point with electric field gradients (10 atoms, 1,176 k-points, 800 eV cutoff): 96 s on 4 vCPUs (AMD EPYC).", "r²SCAN single point (10 atoms, 576 k-points): 32 s on 4 vCPUs (AMD EPYC).", "Together these used 21 vCPU-minutes."]}}